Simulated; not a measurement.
{"formula": "LaSiBO5", "space_group": "P3_1", "property": "spin–orbit splittings at the band edges", "method": {"name": "r²SCAN with spin–orbit coupling", "program": "dft", "known_error": "In our tests on 11 semiconductors with no atom heavier than tellurium, r²SCAN's split-off energies were typically 5% under the measured ones (in Carrier and Wei, arXiv:cond-mat/0403409), while its gaps are usually too narrow, and its spin splittings have had only one test against measurement (Sakano et al., arXiv:1205.3005)."}, "notes": ["The bands, and so the gap, were made self-consistent with spin–orbit coupling, with no atom moved.", "Coordinates of k are in the reciprocal axes of the conventional cell.", "The remaining notes are on the crystal's structure and ground state.", "The gap in r²SCAN is typically 20 to 30% too narrow, by our tests."], "structure": {"cell": {"a": 6.89, "c": 6.738}, "sites": [["La", "3a", -0.0008, 0.4094, 0], ["Si", "3a", 0.4155, 0.002, 0.1683], ["B", "3a", 0.0122, 0.8989, 0.979], ["O", "3a", 0.0524, 0.0011, 0.7851], ["O", "3a", 0.1348, 0.6068, 0.6611], ["O", "3a", 0.1532, 0.3465, 0.361], ["O", "3a", 0.3324, 0.1414, 0.3136], ["O", "3a", 0.5458, 0.3987, 0.6716]], "relaxed_in": "r²SCAN", "starting_structure": "a calculated one from the Materials Project"}, "values": {"r²SCAN_gap_without_the_coupling_eV": 5.19, "r²SCAN_gap_with_the_coupling_eV": 5.14, "valence_top_at": "Γ", "conduction_bottom_at": "near k = (0, 0, 0.33)", "valence_spin_splitting_meV": 0, "valence_spin_splitting_coefficient_α_eV_Å": "under 0.05", "conduction_spin_splitting_meV": 17, "conduction_spin_splitting_coefficient_α_eV_Å": 0.07}, "ground_state": {"method": "r²SCAN", "program": "dft", "energy_above_hull_meV_per_atom": 0, "magnetic_order": "none"}, "notes_on_the_results": {"notes": ["Without the coupling, neither edge is a threefold level that lies clear of the other bands, so no split-off energy is given.", "Spins at the valence edge: the band's two branches lie within 1 meV of each other. Near Γ they have no splitting that is linear in k, or one with a coefficient under 0.05 eV Å. The fit gives about 0.009, which is too small to be resolved here.", "Spins at the conduction edge: the band's two branches lie 17 meV apart. The edge lies 0.155 Å⁻¹ from A, where time reversal makes them meet, and 8.2 meV lower than the band there. Near A they part by 2αk, with a linear coefficient α of 0.07 eV Å along [0 0 1] and under 0.05 across it. The spins point towards the point or away from it, in a radial pattern, one way where k lies along [0 0 1] and the other way where it lies across that. Their component along any one axis makes up at most 67% of their squared length, with each direction of k weighted by its splitting squared. Rashba's pattern makes up 1% of the spins' squared length, with the same weights."]}, "run_times": {"this_property": ["r²SCAN+SOC single point with band energies (24 atoms, 4×4×4 k-mesh, with a search for the band edges over many further k-points): 68 s on 16 vCPUs (AMD EPYC)."]}}